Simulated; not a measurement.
{"formula": "C8H4O8Pb2", "space_group": "P-1", "property": "relaxed structure and formation energy", "method": {"name": "r²SCAN+rVV10", "program": "dft", "known_error": "On molecular and organic crystals with hydrogen in our tests, none with a Hubbard U, it put 14 formation energies 0.1 eV per atom below their measured enthalpies, and made volumes 5% too small, on average. Its competing phases and elements may have used any of our builds. Put on one zero, their energies agreed within 0.13 meV per atom in nine of ten, but about one magnetic run in fifty ended in another state."}, "notes": ["The values with spin–orbit coupling rest on a further run, with no atom moved. All the others leave it out. In our tests on four compounds of Pb, formation energies lay 0.12 eV per atom below measured enthalpies on average without the coupling, and 0.03 below with it.", "The hull is built from a list of measured and predicted phases of these elements, in the same method. Most of those were relaxed by a learned potential and then loosely by DFT, which in a few left the potential's cell as it was.", "Without spin–orbit coupling, which lowers free atoms of Tl, Pb, Bi and Po, the cohesive energy is too high.", "An organic compound can lie far above the hull and still keep, since its bonds change only over high barriers.", "The groups are judged by their atoms' distances, and leave out bonds to metals.", "A label such as Pb1 counts that element's sites, in the structure's order.", "The formation energy is relative to fcc Pb, H₂ molecules, graphite and O₂ molecules.", "Another structure of this formula may hold other molecules, as an isomer does, and then isn't a form of the same compound.", "The gap in r²SCAN+rVV10 is typically 20 to 30% too narrow, by our tests.", "With spin–orbit coupling a gap in r²SCAN+rVV10 is usually too narrow, so it needn't be nearer the real one than the gap without."], "structure": {"cell": {"a": 7.847, "b": 8.142, "c": 8.697, "alpha": 72.39, "beta": 65.39, "gamma": 73.71}, "sites": [["Pb", "2i", 0.1039, 0.1926, 0.2864], ["Pb", "2i", 0.2957, 0.7093, 0.0774], ["H", "2i", 0.0477, 0.4045, 0.7293], ["H", "2i", 0.2058, 0.1512, 0.9099], ["H", "2i", 0.3881, 0.1648, 0.5205], ["H", "2i", 0.4752, 0.3883, 0.6229], ["C", "2i", 0.131, 0.0617, 0.6749], ["C", "2i", 0.1918, 0.3797, 0.6339], ["C", "2i", 0.2, 0.5039, 0.4632], ["C", "2i", 0.2649, 0.1813, 0.6389], ["C", "2i", 0.2811, 0.4824, 0.8494], ["C", "2i", 0.3268, 0.1746, 0.7876], ["C", "2i", 0.3333, 0.372, 0.7197], ["C", "2i", 0.5026, 0.9603, 0.1994], ["O", "2i", 0.0097, 0.026, 0.8231], ["O", "2i", 0.1242, 0.6628, 0.4623], ["O", "2i", 0.1486, -0.0038, 0.5512], ["O", "2i", 0.1564, 0.6169, 0.8545], ["O", "2i", 0.2833, 0.4437, 0.3272], ["O", "2i", 0.3644, 0.9191, 0.1894], ["O", "2i", 0.3695, 0.4272, 0.9557], ["O", "2i", 0.5031, 0.1139, 0.2025]], "relaxed_in": "r²SCAN+rVV10", "before_relaxation": {"source": "a measured one from the Crystallography Open Database", "space_group": "P-1", "cell": {"a": 7.952, "b": 8.166, "c": 8.714, "alpha": 72.38, "beta": 66.27, "gamma": 73.57}, "sites": [["Pb", "2i", 0.0985, 0.1898, 0.2897], ["Pb", "2i", 0.2992, 0.7068, 0.0782], ["H", "2i", 0.061, 0.39, 0.724], ["H", "2i", 0.245, 0.138, 0.888], ["H", "2i", 0.351, 0.171, 0.514], ["H", "2i", 0.45, 0.383, 0.637], ["C", "2i", 0.1317, 0.0631, 0.6752], ["C", "2i", 0.1951, 0.3773, 0.6339], ["C", "2i", 0.1988, 0.5036, 0.4663], ["C", "2i", 0.2672, 0.1791, 0.6393], ["C", "2i", 0.2847, 0.482, 0.847], ["C", "2i", 0.3332, 0.1727, 0.7864], ["C", "2i", 0.337, 0.3705, 0.719], ["C", "2i", 0.4972, 0.9622, 0.2007], ["O", "2i", 0.0159, 0.029, 0.8223], ["O", "2i", 0.1257, 0.6624, 0.4646], ["O", "2i", 0.1441, 0.0008, 0.5534], ["O", "2i", 0.161, 0.6117, 0.8524], ["O", "2i", 0.2771, 0.4458, 0.3305], ["O", "2i", 0.3609, 0.9176, 0.1948], ["O", "2i", 0.3772, 0.4322, 0.9501], ["O", "2i", 0.4974, 0.1155, 0.2012]]}}, "values": {"formation_energy_eV_per_atom": -0.827, "energy_above_hull_meV_per_atom": 159, "cohesive_energy_eV_per_atom": 5.37, "band_gap_eV": 4.04, "gap_is_direct": false, "least_direct_gap_eV": 4.09, "density_g_per_cm3": 4.5, "volume_Å3_per_atom": 10.77, "magnetic_order": "none", "formation_energy_with_spin_orbit_eV_per_atom": -0.796, "band_gap_with_spin_orbit_eV": 3.8, "least_direct_gap_with_spin_orbit_eV": 3.85, "covalent_groups_of_non_metals_per_formula_unit": {"C8H4O8": 1}, "dimensions_of_bonding": 3, "is_polar": false, "nearest_neighbours_Å": {"H–C": 1.09, "C–O": 1.25, "Pb–O": 2.47}, "neighbours": {"Pb1 and Pb2": "8 O at 2.47 to 2.99 Å [more O from 3.19 Å]", "H1, H2, H3 and H4": "1 C at 1.09 to 1.10 Å", "C1, C3, C5 and C8": "2 O at 1.25 to 1.28 Å (122 to 123° apart) and 1 C at 1.50 to 1.51 Å", "C2, C4, C6 and C7": "1 H at 1.09 to 1.10 Å and 3 C at 1.50 to 1.55 Å", "O1, O3, O6 and O7": "1 C at 1.25 to 1.28 Å and 2 Pb at 2.47 to 2.76 Å", "O2 and O5": "1 C at 1.26 Å and 2 Pb (1 at 2.55 and 1 at 2.96 to 2.99 Å)", "O4 and O8": "1 C at 1.25 to 1.26 Å and 2 Pb at 2.54 to 2.94 Å"}, "shortest_distances_of_other_pairs_Å": {"Pb–C": 3.0}, "lowest_mixture_of_other_formulas": [{"formula": "PbCO3", "space_group": "Pnma", "share_of_atoms": 0.455, "formation_energy_eV_per_atom": -1.531, "structure_is_from": "the Materials Project"}, {"formula": "H2O", "space_group": "R-3", "share_of_atoms": 0.273, "formation_energy_eV_per_atom": -1.067, "structure_is_from": "the Materials Project"}, {"formula": "C", "share_of_atoms": 0.273}], "energy_above_that_mixture_meV_per_atom": 159}, "measured": ["Measured at an unlisted temperature: a = 7.952 Å, b = 8.166 Å, c = 8.714 Å, α = 72.38°, β = 66.27° and γ = 73.57° (Gabriel et al., Crystal Growth & Design, 2015; COD 4516390). The relaxed volume is 2.4% smaller. In the measured cell, the relaxed fractional coordinates put every atom but H within 0.08 Å of its measured place, and every H within 0.31 Å. A measured place of H is often rough, above all where it was found with X-rays, which hardly see H and put it too near the atom that it is bonded to.", "Measured: volume 11.03 Å³/atom (293 K, diffraction)."], "notes_on_the_results": {"notes": ["DFT reaches this structure both by itself and after a learned potential has taken the relaxation's first steps. No distortion of lower symmetry was looked for, except any that an order of spins or orbitals brings, so the crystal may be unstable against one.", "Through its 8 O, each Pb shares edges with 2 Pb, and corners with 4 Pb. That count leaves out C.", "Another structure of this formula, a measured one (COD 4309744) in space group P2_1/c, lies 47 meV per atom above the crystal.", "No moments survive from a start with parallel spins.", "The band gap is indirect, from Γ to the zone-boundary point k = (0.5, 0.5, 0). The least direct gap lies at a point near k = (0.5, 0.42, −0.06). Here k is in the reciprocal axes of the conventional cell."]}, "run_times": {"relaxation_and_ground_state": ["The learned potential PET-MAD, first guess at the structure, which DFT may not use (44 atoms): 29 s on 4 vCPUs (AMD EPYC).", "r²SCAN+rVV10 single point, 4 runs (44 atoms): from 7 s (12 k-points) to 21 s (100 k-points) on 16 vCPUs (AMD EPYC), summing to 57 s.", "r²SCAN+rVV10 relaxation, 2 runs (44 atoms): 16 s (12 k-points, 9 steps) and 35 s (3×3×3 k-mesh, 12 steps) on 16 vCPUs (AMD EPYC).", "r²SCAN+rVV10 single point with band energies, 3 runs (44 atoms, 3×3×3 k-mesh): from 15 s (bands at 15 k-points) to 31 s (bands at 105 k-points) on 16 vCPUs (AMD EPYC), summing to 63 s.", "r²SCAN+rVV10+SOC single point with band energies, 2 runs (44 atoms, 12 k-points): 19 s (bands at 14 k-points) and 21 s (with a search for the band edges over many further k-points) on 16 vCPUs (AMD EPYC).", "Together these used 58 vCPU-minutes."]}}